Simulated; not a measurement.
{"formula": "Ba2NF", "space_group": "P-3m1", "property": "effective masses", "method": {"name": "r²SCAN without spin–orbit coupling or phonons, as the bare bands' conductivity masses, averaged over each edge's carriers at 300 K", "program": "The DFT code and BoltzTraP2 26.3.1", "known_error": "We have no test on bands as narrow as its holes', whose masses depend strongly on the functional, and whose real carriers often hop as small polarons, while in our tests the electrons' masses of 12 semiconductors were 8% off HSE06's."}, "notes": ["A carrier's mass is the harmonic mean over directions.", "The distance to the next band is the least at one k-point, among the states within 0.1 eV of the edge.", "The remaining notes are on the crystal's structure and ground state.", "The gap in r²SCAN is typically 20 to 30% too narrow, by our tests."], "values": {"electron_mass_mₑ": 0.68, "electron_masses_by_direction_mₑ": {"in the ab plane": 0.7, "along c": 0.66}, "electron_density_of_states_mass_mₑ": 1.5, "effective_density_of_conduction_states_at_300_K_per_cm3": 4.5e+19, "conduction_bottom_at": "M", "distance_to_the_next_conduction_band_eV": 1.9, "hole_mass_mₑ": 3.4, "hole_masses_by_direction_mₑ": {"in the ab plane": 3.1, "along c": 4.0}, "hole_density_of_states_mass_mₑ": 6.1, "effective_density_of_valence_states_at_300_K_per_cm3": 3.8e+20, "valence_top_at": "K", "distance_to_the_next_valence_band_eV": 0.01}, "structure": {"cell": {"a": 3.87, "c": 6.851}, "sites": [["Ba", "2d", "1/3", "2/3", 0.2251], ["N", "1a", 0, 0, 0], ["F", "1b", 0, 0, 0.5]], "relaxed_in": "r²SCAN", "starting_structure": "a calculated one from the Alexandria database"}, "ground_state": {"method": "r²SCAN", "program": "dft", "energy_above_hull_meV_per_atom": 0, "magnetic_order": "none"}, "run_times": {"this_property": ["r²SCAN single point with band energies, 5 runs (4 atoms, 144 k-points): from 6 s (bands at 76 k-points) to 14 s (bands at 320 k-points) on 4 vCPUs (AMD EPYC), summing to 50 s.", "BoltzTraP2, band interpolation and Boltzmann transport (4 atoms, 4 bands, 526 irreducible k-points): 11 s on 4 vCPUs (AMD EPYC).", "Together these used 4.1 vCPU-minutes."]}}